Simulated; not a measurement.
{"title": "Selective deposition: Ru(tmm)(CO)₃ [tricarbonyl(trimethylenemethane)ruthenium] on a layer of the inhibitor C₆H₆ [benzene] on bare Ru(0001)", "layer": {"each_molecule_binds_by": "C₆H₆ → C₆H₆*", "molecules_in_the_full_cell": 4, "molecules_per_nm2": 2.5, "note": "The layer is taken as given here, whether or not it would form and last at a process's temperature."}, "notation": "A star marks what is bound to the surface, and an inhibitor's group is written as its formula in square brackets.", "series": [{"series": "Selective deposition: Ru(tmm)(CO)₃ [tricarbonyl(trimethylenemethane)ruthenium] on a layer of C₆H₆ [benzene] on each surface", "what_changes": "the surface"}, {"series": "Selective deposition: each precursor on a layer of C₆H₆ [benzene] on bare Ru(0001)", "what_changes": "the precursor"}, {"series": "Selective deposition: Ru(tmm)(CO)₃ [tricarbonyl(trimethylenemethane)ruthenium] on a layer of each inhibitor on bare Ru(0001)", "what_changes": "the inhibitor"}], "method": {"slab": "The slab was cut from the bulk crystal, with 4 atomic layers. The lowest 2 are held at the bulk's places. Its pattern was then repeated in a wider cell. Learned potentials proposed the layer's packing. For this record DFT relaxed all but the 50 held atoms of the slab's 148 (Ru₁₀₀C₂₄H₂₄), in a periodic cell of 13.49 by 13.49 Å at 120° (1.57 nm²) that is 27.5 Å high. Those atoms and that height are the full layer's.", "dft": "Plane-wave PAW DFT, with a cutoff of 540 eV (around which the plane waves fade out), a 2×2 mesh of k-points shifted from Γ by 0.5 and 0.5 of a step, Gaussian smearing of 0.2 eV and a dipole correction. Each gas is one molecule in a box, at the same cutoff. Structures were converged on r²SCAN+rVV10's own forces, to 0.05 eV/Å, or at worst 0.1, unless a doubt says otherwise, by our optimiser, in which a learned potential only chooses the next point. Each energy is then a single point with a search for lower electronic states, magnetic ones included. The values in optB88-vdW and rev-vdW-DF2 are such single points on r²SCAN+rVV10's structures, and not those methods' own minima or saddles.", "search": "The structures were proposed by the potential PET-MAD (PET-MAD-S 1.6, learned from r²SCAN without spin), with D3(BJ) added. For binding, the whole precursor was dropped on the layer from up to 32 starts, and the lowest were briefly annealed with the layer. A reaction's own start counts as bound too, unless the potential's way in to it has a hump that would hinder it. A lower start behind such a hump is noted, or listed as a reaction if it binds by over 1.8 eV. Each search's energies count from the lowest, in DFT, of a few forms of the layer alone, among them any lower one that it had itself made. These reactions were searched, unless a note says otherwise: up to three sorts with the face itself, at the roomiest places that the layer leaves, and the likeliest of a few sorts of attack on the inhibitor. For each, the precursor was lowered into the layer from up to 32 starts, held with its bonds half made, and annealed. The lowest structures were climbed to saddles, or scanned along those bonds. Where the top was low, the precursor was also drawn back out by stages, to look for a higher point on its way in. DFT then converged the best path's top and its products, but didn't follow the path between them. A saddle has a negative curvature in DFT along the reacting bonds, and may have soft unstable motions besides. Where none was reached, the top is a structure that springs held, without the springs' energy, which can lie above or below the true saddle. Where the way in has a top too, the values are for the one whose free energy at 500 K is estimated to be higher, and each rate takes whichever is higher by its own method and temperature. A second learned potential also annealed some of the best structures, and its structure is used where DFT found that clearly lower. A lower pose or path, or another reaction altogether, may exist.", "states": "All of these are r²SCAN+rVV10's, unless a key names another method. An atom's number is its place in the cell, and a bonded neighbour is any atom within about 1.3 times the sum of the covalent radii, which at a saddle can be a mere contact. Energies count from the surface before the step, with any arriving gas far away. The dipole is the whole cell's, and is positive where its positive end is on top. The room above a site is the mean distance to the inhibitors' nearest heavy atom from points 1.5, 3 and 4.5 Å above it, each counted up to 6 Å. Positions are those of the precursor and the atoms that hold it, with the vacuum along +z.", "rates": "Rates are by transition-state theory, from each named method's energies on r²SCAN+rVV10's structures, with a value for each temperature. The spread is the range of the methods' logarithms. rev-vdW-DF2 and optB88-vdW are close kin, so their agreement shows little. Gases are ideal, with their translation, rigid rotation, symmetry number and spin. Estimated vibrations come from a rule of ours, which turns a gas's rigid motions into soft vibrations and is fitted to calculated ones, so their prefactors are only typical ones. On 919 calculated states, most of them outside that fit, it misses the free energy's thermal part by 12% on average (about 13-fold in a rate at 280 °C), and by far more with bulky ligands, so it's shifted to match a like calculated state where there is one. For a bulky precursor that is bonded or reacting on an insulator's layer, that shift instead comes from fits of ours to how tightly its structure is held, made on about 4,000 calculated states. With each face left out in turn, they miss those states' thermal part by 5% on average (about threefold in a rate at 250 °C). They're less sure in the most crowded states, and at a top that is no saddle. On a conductor's layer the same fits are used, and are less sure, since they were made on insulators. They're corrected there by half of their mean miss on the clean face, for that precursor or else for others. Every site is taken to cover 0.2 nm², to match the calculated one, to ignore its neighbours and to trap each molecule that strikes it while it's empty. Desorption follows from that by detailed balance. “At once” marks a constant over kT/h, about 10¹³ s⁻¹, where this theory fails and no spread is given. A reaction's rate is how fast an unreacted site is converted for good, if that were its only reaction. A product can fall back until its by-product leaves, or until a further step uses it up, which is assumed to take a second. Only the time that a site spends unreacted is counted, so a rate can exceed that step's. An H atom that splits off an arriving molecule on a metal is assumed not to return. The rate includes the wait for a molecule, so it can't exceed the collisions, and methods that all reach that limit may still differ on the barrier. Tunnelling, other conformers and a weakly bound molecule's free gliding are left out, so the spread isn't the whole error. These are single steps on an ideal face, and not rates of growth. An unbonded top on the way in has a loose molecule's estimate, plus 0.14 eV at 500 K, which is the mean excess of six such tops' own vibrations on oxides."}, "known_errors": ["This method's transition states missed our check against measurements: r²SCAN+rVV10 put 18 of 19, mostly of small molecules on silicon and metals, lower against the gas than experiments do, and was off by 0.38 eV on average (76% of their mean size, or 3.7 decades in a rate at 250 °C), and rev-vdW-DF2 by 0.30 eV (59%). A second check judged r²SCAN+rVV10's mean errors by pass marks that we fixed beforehand. Its measurements are mostly of small molecules, and its desorptions mostly of weakly bound ones, near 200 K. The 55 free-energy barriers to desorption from metals were 22% off, mostly too high, which passes, but is no better than guessing one value for all (rev-vdW-DF2 was 30% off, mostly too low, and misses). Without Au and Ag r²SCAN+rVV10's error is 32%, which would miss. The 31 on bare oxides and graphite were 18% off, which passes (rev-vdW-DF2 was 29% off, and misses). The 20 prefactors of desorption were 1.5 decades off, mostly too high, which only just passes, but is no better than guessing one value for all. The 16 free-energy barriers to a first reaction on metals were 26% off, mostly too low, which misses (rev-vdW-DF2 was 26% off, mostly too low, and misses). The 14 free-energy barriers to a layer's decomposition on metals were 51% off, mostly too high, which misses, and is no better than guessing one value for all (rev-vdW-DF2 was 50% off, and misses). The worst was four times too high, in a perfect layer that left its fragments no free site, and 3 more layers gave no value. The 10 chances that a precursor reacts at a collision were 4.2 decades off, too high in 8, which misses, and is no better than guessing one value for all (rev-vdW-DF2 was 4.0 decades off, too high in 8, and misses). About half of those references are our estimates from the dose that saturates a face, whereas the calculation is for its best site. The 12 chances that H₂ or CH₄ reacts at a collision with a metal were 1.6 decades off, too high in 12, which passes (rev-vdW-DF2 was 1.0 decades off, too high in 10, and passes). The 43 full layers' densities were 27% off, which misses. On metals the outcome was right for 42 of 43 molecules that react on heating, and 18 of 27 that leave whole, which misses. Another 5 of its slowest cases hadn't ended. No rate was checked for a precursor of Mo, Ru or Hf, on a native oxide, or for any precursor on a layer.", "The layer is one packing in a small periodic cell, on an ideal slab, and a missing molecule repeats in every cell. A real layer has a range of gaps, and boundaries and dirt, and can spread aside to make room. A co-reactant can also change it, as by hydrolysing a silane's remaining ligands. So these numbers don't say whether a real film grows. No barrier in a layer has been checked against a measurement.", "Forty cases on layers were searched again, from another seed and with twice the effort. In r²SCAN+rVV10, 76 bound states moved by 0.06 eV on average (5% of the binding), and three were lower by 0.2 to 0.9 eV. 126 reactions' tops moved by 0.15 eV (13% of their mean distance from the gas's level): 12 were lower by 0.2 to 1.3 eV, and 14 higher by 0.2 to 1.0. So the fastest rate at 250 °C moved over a hundredfold on 17 of 75 faces. Both searches share their potentials and their rules for sites, and can miss the same path.", "Outside the rates, energies are electronic ones, extrapolated to no smearing, with no zero-point, thermal or entropy terms and no spin–orbit coupling. They hold for this slab and coverage, and the slab's size wasn't varied for this case.", "These are calculated steps on ideal slabs, and no forecast of whether or where a film grows, even where the methods agree. A rule that we built on such steps called 22 of 50 published cases of selective deposition rightly (44%), where always saying “no selectivity” gets 25."], "on_the_full_layer": {"the_layer_alone": {"room_above_the_roomiest_site_Å": 2.6, "work_function_eV": 3.48, "dipole_e_Å": 1.42}, "binding": {"value": {"quantity": "adsorption energy of the whole precursor, which is negative where it binds", "eV": {"r²SCAN+rVV10": -0.54, "optB88-vdW": -0.62, "rev-vdW-DF2": -0.43}, "agreement": "The slab's 3 methods with dispersion agree on the sign, and span 0.19 eV, or 35% of r²SCAN+rVV10's value."}, "held_by": "no bond or hydrogen bond, going by distances", "shortest_distances_Å": {"its O to an inhibitor's H": 2.51}, "height_of_its_Ru_above_the_undisturbed_layer's_highest_heavy_atom_Å": 3.6, "bader_charge_of_the_bound_molecule_e": -0.03}, "reactions": [{"sort": "scission of its Ru–CO bond", "equation": "Ru(tmm)(CO)₃ → Ru(tmm)(CO)₂* + CO*"}, {"sort": "scission of one of its C–H bonds", "equation": "Ru(tmm)(CO)₃ → C₇H₅O₃Ru* + H*, by C–H scission"}], "not_searched": ["No attack on the inhibitor was searched, since none of the usual sorts suits it and this precursor."], "rates": {"celsius": [150, 250, 350], "gas_pressure_Pa": 10, "log10_collisions_with_a_site_per_second": [4.2, 4.2, 4.1], "the_whole_molecule": {"vibrations": "estimated", "entropy_of_adsorption_J_per_mol_K_at_250_C_and_1_bar": -184, "desorption": {"log10_rate_constant_per_second": {"r²SCAN+rVV10": [12.5, "at once", "at once"], "rev-vdW-DF2": ["at once", "at once", "at once"], "optB88-vdW": [11.6, 12.7, "at once"]}}, "log10_share_of_sites_taken_if_it_did_not_react": {"r²SCAN+rVV10": [-8.2, -9.3, -10.0], "rev-vdW-DF2": [-9.5, -10.3, -10.8], "optB88-vdW": [-7.3, -8.5, -9.3], "spread": [2.2, 1.8, 1.5]}}, "reactions": [{"equation": "Ru(tmm)(CO)₃ → Ru(tmm)(CO)₂* + CO*"}, {"equation": "Ru(tmm)(CO)₃ → C₇H₅O₃Ru* + H*, by C–H scission"}]}}, "on_the_layer_with_one_molecule_missing": {"the_layer_alone": {"room_above_the_roomiest_site_Å": 3.2, "work_function_eV": 3.46, "dipole_e_Å": 1.46}, "binding": {"value": {"quantity": "adsorption energy of the whole precursor, which is negative where it binds", "eV": {"r²SCAN+rVV10": -4.01, "optB88-vdW": -3.44, "rev-vdW-DF2": -3.5}, "agreement": "The slab's 3 methods with dispersion agree on the sign, and span 0.57 eV, or 14% of r²SCAN+rVV10's value."}, "held_by": "bonding of its C to the face's Ru, bonding of its Ru to the face's Ru and bonding of its O to the face's Ru", "shortest_distances_Å": {"its C to the face's Ru": 1.94}, "height_of_its_Ru_above_the_undisturbed_layer's_highest_heavy_atom_Å": 0.1, "bader_charge_of_the_bound_molecule_e": -1.48}, "reactions": [{"sort": "scission of its Ru–CO bond", "equation": "Ru(tmm)(CO)₃ → Ru(tmm)(CO)₂* + CO*", "outcome": "DFT converged a saddle, which in the learned potential leads from the whole precursor to the products. On the way in between the inhibitors, the potential found no hump that lay above both its own top of the reaction and a level 1.1 eV under the gas.", "values": [{"quantity": "energy of the saddle, from the layer and the gas apart", "eV": {"r²SCAN+rVV10": -3.96, "optB88-vdW": -3.37, "rev-vdW-DF2": -3.43}, "agreement": "The slab's 3 methods with dispersion agree on the sign, and span 0.59 eV, or 15% of r²SCAN+rVV10's value."}, {"quantity": "barrier, from the bound precursor to the saddle", "eV": {"r²SCAN+rVV10": 0.05, "optB88-vdW": 0.07, "rev-vdW-DF2": 0.07}, "agreement": "The slab's 3 methods with dispersion span 0.02 eV, about a value near zero."}, {"quantity": "that top less the same reaction's on the clean face, each from its own reactants apart, in its own cell and at its own best site, which needn't be the same one", "eV": {"r²SCAN+rVV10": -0.02, "optB88-vdW": -0.22, "rev-vdW-DF2": -0.09}, "agreement": "The slab's 3 methods with dispersion agree on the sign, and span 0.20 eV."}, {"quantity": "reaction energy with all the products on the surface, from the layer and the gas apart", "eV": {"r²SCAN+rVV10": -4.35, "optB88-vdW": -3.74, "rev-vdW-DF2": -3.85}, "agreement": "The slab's 3 methods with dispersion agree on the sign, and span 0.61 eV, or 14% of r²SCAN+rVV10's value."}], "states": [{"state": "the reaction's top", "energy_eV": -3.96, "lengths_Å": {"Ru137–C148": 2.68, "Ru137–Ru87": 2.79, "C148–Ru82": 2.0}, "height_of_its_Ru_above_the_undisturbed_layer's_highest_heavy_atom_Å": 0.1, "bonded_neighbours_Å": {"Ru82": "C148 2.00, 10 Ru at 2.61 to 2.80", "Ru87": "C150 1.97, 10 Ru at 2.63 to 2.79", "Ru137": "C152 2.04, C150 2.07, C139 2.08, C141 2.21, C140 2.24, C138 2.24, Ru83 2.67, Ru87 2.79, Ru82 2.80", "C148": "O149 1.24, Ru82 2.00, Ru78 2.06, Ru77 2.22"}, "bader_charges_e": {"Ru82": 0.11, "Ru87": 0.09, "Ru137": 0.66, "C148": 0.43}, "work_function_eV": 3.83, "dipole_e_Å": 1.11}, {"state": "the products on the surface", "energy_eV": -4.35, "lengths_Å": {"Ru137–C148": 3.58, "Ru137–Ru87": 2.58, "C148–Ru82": 2.06}, "height_of_its_Ru_above_the_undisturbed_layer's_highest_heavy_atom_Å": 0.1, "bonded_neighbours_Å": {"Ru82": "C148 2.06, 10 Ru at 2.64 to 3.12", "Ru87": "C150 1.99, 10 Ru at 2.57 to 2.74", "Ru137": "C150 1.98, C139 2.08, C152 2.13, C141 2.21, C138 2.22, C140 2.25, Ru87 2.58, Ru83 2.70, Ru82 3.12", "C148": "O149 1.21, Ru82 2.06, Ru78 2.07, Ru77 2.10"}, "bader_charges_e": {"Ru82": 0.1, "Ru87": 0.04, "Ru137": 0.63, "C148": 0.54}, "work_function_eV": 3.91, "dipole_e_Å": 1.05}], "positions_Å": {"the reaction's top": "Ru77 9.46 0.78 12.31; Ru78 6.73 0.77 12.37; Ru82 8.11 3.15 12.36; Ru83 5.37 3.09 12.34; Ru87 6.75 5.44 12.39; Ru137 6.58 3.77 14.62; C138 8.05 3.76 16.32; C139 6.68 3.58 16.69; C140 6.13 2.33 16.28; C141 5.84 4.72 16.48; H142 8.52 4.72 16.48; H143 8.68 2.89 16.30; H144 5.07 2.16 16.42; H145 6.78 1.46 16.27; H146 4.77 4.60 16.62; H147 6.24 5.71 16.66; C148 8.00 1.69 13.71; O149 8.70 1.11 14.56; C150 7.43 5.62 14.24; O151 8.00 6.46 14.89; C152 4.62 3.51 14.12; O153 3.51 3.47 14.62"}}], "not_searched": ["No further reaction was searched, since in the learned potential the precursor reacts freely with the face itself."], "note_on_the_rates": "The bound precursor hardly leaves at these temperatures, so its metal is taken up however slowly it then reacts.", "rates": {"celsius": [150, 250, 350], "gas_pressure_Pa": 10, "log10_collisions_with_a_site_per_second": [4.2, 4.2, 4.1], "the_whole_molecule": {"vibrations": "estimated", "entropy_of_adsorption_J_per_mol_K_at_250_C_and_1_bar": -232, "desorption": {"log10_prefactor_per_second_at_250_C": 20.1, "arrhenius_activation_energy_eV_at_250_C": {"r²SCAN+rVV10": 3.97, "rev-vdW-DF2": 3.46, "optB88-vdW": 3.41}, "log10_rate_constant_per_second": {"r²SCAN+rVV10": [-27.3, -18.2, -12.1], "rev-vdW-DF2": [-21.2, -13.3, -7.9], "optB88-vdW": [-20.6, -12.8, -7.5], "spread": [6.7, 5.4, 4.6]}}, "log10_share_of_sites_taken_if_it_did_not_react": {"r²SCAN+rVV10": [0.0, 0.0, 0.0], "rev-vdW-DF2": [0.0, 0.0, 0.0], "optB88-vdW": [0.0, 0.0, 0.0], "spread": [0.0, 0.0, 0.0]}}, "reactions": [{"equation": "Ru(tmm)(CO)₃ → Ru(tmm)(CO)₂* + CO*", "note": "By r²SCAN+rVV10 at 250 °C its product mostly falls back, so its rate rests on the assumed further step, and would be higher if that is quicker, as when its parts move apart on the metal or one of them desorbs.", "vibrations": "estimated", "over_its_transition_state_from_the_bound_molecule": {"log10_prefactor_per_second_at_250_C": 12.9, "arrhenius_activation_energy_eV_at_250_C": {"r²SCAN+rVV10": 0.04, "rev-vdW-DF2": 0.05, "optB88-vdW": 0.05}, "log10_rate_constant_per_second": {"r²SCAN+rVV10": [12.5, 12.6, 12.6], "rev-vdW-DF2": [12.3, 12.4, 12.5], "optB88-vdW": [12.3, 12.4, 12.5], "spread": [0.2, 0.2, 0.1]}}, "log10_reverse_rate_constant_per_second": {"r²SCAN+rVV10": [8.2, 9.1, 9.7], "rev-vdW-DF2": [8.0, 8.9, 9.5], "optB88-vdW": [8.6, 9.4, 9.9], "spread": [0.6, 0.5, 0.4]}, "log10_rate_of_first_reaching_its_product_per_site_per_second": {"r²SCAN+rVV10": [4.2, 4.2, 4.1], "rev-vdW-DF2": [4.2, 4.2, 4.1], "optB88-vdW": [4.2, 4.2, 4.1], "spread": [0.0, 0.0, 0.0]}, "log10_rate_per_site_per_second": {"r²SCAN+rVV10": [3.9, 3.4, 2.9], "rev-vdW-DF2": [4.0, 3.4, 3.0], "optB88-vdW": [3.5, 3.0, 2.5], "spread": [0.5, 0.4, 0.5]}}]}}, "run_times": ["annealing of the layer with the learned potential PET-MAD and D3(BJ), 2 runs (136 to 148 atoms): 317 to 379 s each on 16 vCPUs (AMD EPYC).", "search for the precursor's poses on the layer with the learned potential PET-MAD and D3(BJ), 2 runs (153 to 165 atoms): 640 to 752 s each on 16 vCPUs (AMD EPYC, Intel Xeon).", "search for the precursor's reaction in the layer with the learned potential PET-MAD and D3(BJ), 3 runs (153 to 165 atoms): 2,105 to 3,526 s each on 16 vCPUs (AMD EPYC, Intel Xeon).", "r²SCAN+rVV10 relaxation of a molecule in the DFT code, with the learned potential PET-MAD choosing the steps (17 atoms): 42 s on 8 vCPUs (AMD EPYC).", "r²SCAN+rVV10 single point of a molecule in the DFT code, with a search for lower electronic states (17 atoms): 45 s on 8 vCPUs (AMD EPYC).", "r²SCAN+rVV10 relaxation, with the learned potential PET-MAD choosing the steps, 9 runs (136 to 165 atoms): 117 to 1,775 s each on 16 vCPUs (AMD EPYC, Intel Xeon).", "anneals by molecular dynamics, and relaxations with a learned potential, and not DFT, 5 runs (153 to 165 atoms): 72 to 158 s each on one shared H100.", "r²SCAN+rVV10 single point, with a search for lower electronic states, 12 runs (136 to 165 atoms): 1,701 to 6,849 s each on 16 vCPUs (AMD EPYC, Intel Xeon).", "r²SCAN+rVV10 search for a saddle in the DFT code, with the learned potential PET-MAD choosing the steps, 6 runs (153 to 165 atoms): 527 to 1,578 s each on 16 vCPUs (AMD EPYC, Intel Xeon).", "r²SCAN+rVV10 held relaxation, with the learned potential PET-MAD choosing the steps, 2 runs (165 atoms): 425 to 853 s each on 16 vCPUs (AMD EPYC).", "rev-vdW-DF2 single point, with a search for lower electronic states, 12 runs (136 to 165 atoms): 641 to 2,934 s each on 16 vCPUs (AMD EPYC, Intel Xeon).", "optB88-vdW single point, with a search for lower electronic states, 12 runs (136 to 165 atoms): 716 to 2,726 s each on 16 vCPUs (AMD EPYC, Intel Xeon).", "rev-vdW-DF2 single point of a molecule in the DFT code, with a search for lower electronic states (17 atoms): 36 s on 8 vCPUs (AMD EPYC).", "optB88-vdW single point of a molecule in the DFT code, with a search for lower electronic states (17 atoms): 38 s on 8 vCPUs (AMD EPYC)."]}